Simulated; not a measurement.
{"formula": "BaAg4Cu3F12", "space_group": "Im-3", "property": "Bader charges", "method": {"name": "r²SCAN+U (U = 3 eV on Cu), with Bader's analysis of the density", "program": "our DFT code", "known_error": "In our tests on over 100 crystals, our DFT code's and VASP's mean charges of an element differed by 0.01 e in the median, and by about 0.3 e at most, in perchlorates, where our DFT code's match a calculation with all the electrons."}, "notes": ["A Bader charge is not an oxidation state: in a salt it's usually smaller, and in an alloy it also counts how the atoms share the space.", "Our own script averages the atoms' charges, and gives any maximum of the density on a bond between two like atoms of a non-metal or metalloid to those atoms.", "The remaining notes are on the crystal's structure and ground state.", "In our tests on five chlorides and bromides, the gap in r²SCAN with a U was up to 1.5 eV too narrow. We have tested no fluoride, whose gap may be several eV too narrow.", "r²SCAN+U can choose the wrong magnetic order, or give one to a crystal that really has none.", "Where Cu is beyond divalent, the gap and the moments can be false: r²SCAN with a U gave both to LaCuO₃, whose films are paramagnetic metals (Wang et al., arXiv:2504.07369, 2025)."], "caution": "The crystal's structure or ground state is in some doubt; see the notes after the results.", "values": {"mean_charges_e": {"Ag": 0.79, "Ba": 1.74, "Cu": 1.36, "F": -0.75}, "mean_basin_volumes_Å3": {"Ag": 18.1, "Ba": 25.8, "Cu": 12.0, "F": 13.7}}, "structure": {"cell": {"a": 8.427}, "sites": [["Ag", "8c", 0.25, 0.25, 0.25], ["Ba", "2a", 0, 0, 0], ["Cu", "6b", 0, 0.5, 0.5], ["F", "24g", 0, 0.1497, 0.332]], "relaxed_in": "r²SCAN+U (U = 3 eV on Cu)", "starting_structure": "a calculated one from the Alexandria database"}, "ground_state": {"method": "r²SCAN+U", "program": "our DFT code", "energy_above_hull_meV_per_atom": 102, "magnetic_order": "ferromagnetic", "kind_of_order_is_decided_in_this_method": false}, "notes_on_the_results": {"notes": ["The remaining notes are on the crystal's structure and ground state.", "The magnetic order is undecided, since the lowest states are too close to rank with confidence.", "The gap depends on the order: in r²SCAN+U and on the same k-points, another state, with opposed spins and no net moment, has a gap that is 0.09 eV wider."]}, "run_times": {"this_property": ["Our DFT code, r²SCAN+U single point with Bader charges (20 atoms, 6×6×6 k-mesh, spin-polarised): 25 s on 16 vCPUs (AMD EPYC)."]}}